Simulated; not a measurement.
{"formula": "ZrCuSn2", "space_group": "P4/nmm", "property": "vacancy", "of": {"defect": "Sn vacancy", "site": ["Sn", "2b", 0.75, 0.25, 0.5], "charge": 0}, "method": {"name": "r²SCAN supercell, relaxed in a fixed cell", "program": "dft", "known_error": "In 25 pure metals the vacancy's energy was 0.3 eV from the measured one on average and up to 1.1 eV off; no alloy or metallic compound was checked, and of magnetic compounds only two oxides, whose O vacancies were 0.3 and 0.9 eV too high."}, "notes": ["It is in a supercell of 48 atoms that repeats every 9.3 Å.", "In the compound the chemical potential of Sn is at most its element's, and wherever it is lower, the vacancy costs less by as much.", "An element's sites are numbered in the order in which the structure lists them.", "The values leave out spin–orbit coupling."], "values": {"formation_energy_with_its_atom_put_in_its_element_eV": 0.89, "the_same_with_no_atom_moved_eV": 1.51, "element_as": "grey Sn (space group Fd-3m)", "change_of_net_moment_muB": 0.0}, "structure": {"origin_choice": 2, "cell": {"a": 4.158, "c": 9.289}, "sites": [["Zr", "2c", 0.25, 0.25, 0.2492], ["Cu", "2a", 0.75, 0.25, 0], ["Sn", "2b", 0.75, 0.25, 0.5], ["Sn", "2c", 0.25, 0.25, 0.8291]], "relaxed_in": "r²SCAN", "starting_structure": "a calculated one from the Materials Cloud three-dimensional crystals database, as copied in the data set Massive Atomic Diversity"}, "ground_state": {"method": "r²SCAN", "program": "dft", "energy_above_hull_meV_per_atom": 0, "magnetic_order": "none"}, "notes_on_the_results": {"notes": ["Of the sites that DFT relaxed, the cheapest is Sn1.", "Relaxing moves the nearest atoms: 4 Sn by 0.18 to 0.38 Å inwards; 4 Zr by 0.11 Å outwards on average.", "One Cu lies 8.0 Å away, about as far as the supercell reaches, yet its bond to one Cu, which is 6.2 Å from the defect, goes from 2.94 to 3.10 Å. So the distortion may be that of the defect and its copies together, and a lone one's may differ. A learned potential (PET-OMat) gave DFT its first guesses, and found no other low minimum by pushing the atoms around this vacancy. From the undistorted crystal, DFT reached the same energy. Also relaxed: Sn2, 0.98 eV higher (its largest move is Cu's 0.47 Å and its shortest new contact is Cu–Cu at 2.46 Å). That comparison is only on the relaxation's coarser k-points."]}, "run_times": {"this_property": ["The learned potential PET-OMat, relaxations of a supercell with a vacancy (47 atoms, 2 defect positions): 52 s on 16 vCPUs (AMD EPYC).", "r²SCAN relaxation in a fixed cell, 5 runs (18 k-points): from 52 s (47 atoms, 5 steps) to 65 s (47 atoms, 6 steps) on 16 vCPUs (AMD EPYC), summing to 4.9 min.", "r²SCAN single point, 12 runs: from 31 s (47 atoms, 18 k-points) to 4.0 min (47 atoms, 168 k-points) on 16 vCPUs (AMD EPYC), summing to 16 min.", "r²SCAN single point (8 atoms, 108 k-points): 12 s on 4 vCPUs (AMD EPYC).", "Together these used 5.9 vCPU-hours.", "Its runs, timed or not, include those on the perfect crystal, but not any shared ones behind its element's energy."]}}